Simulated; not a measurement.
{"formula": "Sr4Y2Fe6O15", "space_group": "Fmm2", "property": "effective masses", "method": {"name": "r²SCAN+U without spin–orbit coupling or phonons, as the bare bands' conductivity masses, averaged over each edge's carriers at 300 K", "program": "The DFT code and BoltzTraP2 26.3.1"}, "notes": ["A carrier's mass is the harmonic mean over directions.", "The distance to the next band is the least at one k-point, among the states within 0.1 eV of the edge.", "The moments are held in their order, which a real crystal may have lost at 300 K. Another order, even of nearly the same energy, can halve or double a heavy mass.", "Values are capped at 50 mₑ. A heavier mass is only rough, and the interpolation's noise can make it far too light.", "The calculated cell is nearly 2 copies of a smaller one. That folds the bands, so the next band can be the same one, brought from another wavevector.", "These masses can depend strongly on the U, and with the same U two codes differed by a quarter in one of our tests. Real carriers in such a crystal may hop as small polarons, which are left out.", "The remaining notes are on the crystal's structure and ground state.", "In our tests on oxides, the gap in r²SCAN with a U missed measured ones by 0.5 eV on average, and was about as often too wide as too narrow.", "r²SCAN+U can choose the wrong magnetic order, or give one to a crystal that really has none.", "With a U, an order of the d orbitals can distort a crystal far more than it really does."], "caution": "Some of these results are doubtful; see the notes after them.", "structure": {"cell": {"a": 7.597, "b": 7.726, "c": 23.801}, "sites": [["Sr", "8c", 0, 0.2306, 0], ["Sr", "8c", 0, 0.2329, 0.1568], ["Y", "8c", 0, 0.2493, 0.3294], ["Fe", "8d", 0.2444, 0, 0.4107], ["Fe", "8d", 0.2445, 0, 0.5773], ["Fe", "8d", 0.245, 0, 0.7482], ["O", "4a", 0, 0, 0.0814], ["O", "4a", 0, 0, 0.2661], ["O", "4a", 0, 0, 0.383], ["O", "4a", 0, 0, 0.7776], ["O", "4a", 0, 0, 0.8964], ["O", "8b", 0.25, 0.25, 0.0775], ["O", "8b", 0.25, 0.25, 0.2704], ["O", "8b", 0.25, 0.25, 0.3892], ["O", "8d", 0.2244, 0, 0.4882], ["O", "8d", 0.2279, 0, 0.671]], "relaxed_in": "r²SCAN+U (U = 2.5 eV on Fe)", "starting_structure": "a calculated one from the Materials Project"}, "values": {"electron_mass_mₑ": 1.2, "electron_masses_by_direction_mₑ": {"along c": 0.83, "along b": 1.1, "along a": 2.5}, "electron_density_of_states_mass_mₑ": 1.2, "effective_density_of_conduction_states_at_300_K_per_cm3": 3.5e+19, "distance_to_the_next_conduction_band_of_its_spin_eV": 0.42, "hole_mass_mₑ": 31, "hole_masses_by_direction_mₑ": {"along a": 11, "along c": "over 50", "along b": "over 50"}, "hole_density_of_states_mass_mₑ": 20, "effective_density_of_valence_states_at_300_K_per_cm3": 2.3e+21, "distance_to_the_next_valence_band_of_its_spin_eV": 0.54}, "ground_state": {"method": "r²SCAN+U", "program": "dft", "energy_above_hull_meV_per_atom": 63, "magnetic_order": "antiferromagnetic"}, "notes_on_the_results": {"notes": ["Holes: 11.1 mₑ along a, 270 along c and 460 along b, with a harmonic mean of 31.2. Their density-of-states mass, with all bands and valleys, is 20.4 mₑ. At the edge's own wavevector, the next band of its spin lies 0.54 eV lower. Among the states within 0.1 eV of the edge, that vertical distance is no smaller.", "The remaining notes are on the crystal's structure and ground state.", "The crystal's structure is within 0.1 Å of space group Fmmm.", "The crystal's relaxation began in space group Fmmm with 27 atoms in the primitive cell, and didn't keep that symmetry.", "The lowest calculated mixture of competing phases rests on the fitted energy of Fe, with which that metal's compounds are usually off by 0.1 eV for each of its atoms, and seldom by over 0.3. Alloys and other metal-rich compounds of Fe are left out in r²SCAN+U, and one of them might lower the mixture."], "on_the_method": {"known_error": "We have no test on magnets or on bands as narrow as its holes', whose masses depend strongly on the functional and the U, and whose real carriers often hop as small polarons."}}, "run_times": {"this_property": ["r²SCAN+U single point with band energies, 5 runs (27 atoms, 120 k-points, spin-polarised): from 64 s (bands at 46 k-points) to 4.5 min (bands at 320 k-points) on 16 vCPUs (AMD EPYC), summing to 14 min.", "BoltzTraP2, band interpolation and Boltzmann transport (27 atoms, 6 bands, 382 irreducible k-points): 8 s on 4 vCPUs (Intel Xeon).", "Together these used 3.7 vCPU-hours."]}}